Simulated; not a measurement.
{"formula": "Ti9Nb4Al11", "space_group": "Cmmm", "property": "Bader charges", "method": {"name": "r²SCAN, with Bader's analysis of the density", "program": "our DFT code", "known_error": "In our tests on over 100 crystals, our DFT code's and VASP's mean charges of an element differed by 0.01 e in the median, and by about 0.3 e at most, in perchlorates, where our DFT code's match a calculation with all the electrons."}, "notes": ["Sites are numbered by element in the order of the structure's list, and are given only where an element's atoms differ by 0.05 e or more.", "A Bader charge is not an oxidation state: in a salt it's usually smaller, and in an alloy it also counts how the atoms share the space.", "Our own script averages the atoms' charges, and gives any maximum of the density on a bond between two like atoms of a non-metal or metalloid to those atoms.", "Electrons between the atoms, as in an electride, count as an atom's unless the density has a maximum there.", "The remaining notes are on the crystal's structure and ground state.", "r²SCAN can give a metal moments that are too large, or that the real one lacks, and can choose the wrong order."], "caution": "The crystal's structure or ground state is in some doubt; see the notes after the results.", "structure": {"cell": {"a": 16.717, "b": 16.926, "c": 2.793}, "sites": [["Ti", "2a", 0, 0, 0], ["Ti", "8p", 0.085, 0.3811, 0], ["Ti", "8p", 0.2473, 0.124, 0], ["Nb", "8p", 0.0846, 0.1361, 0], ["Al", "2c", 0.5, 0, 0.5], ["Al", "4h", 0.1521, 0, 0.5], ["Al", "4h", 0.3284, 0, 0.5], ["Al", "4j", 0, 0.2594, 0.5], ["Al", "8q", 0.1678, 0.2554, 0.5]], "relaxed_in": "r²SCAN", "starting_structure": "a calculated one from the Alexandria database"}, "values": {"mean_charges_e": {"Ti": 0.79, "Nb": -0.2, "Al": -0.57}, "charges_of_unlike_sites_e": {"Ti1": 0.74, "Ti2": 0.77, "Ti3": 0.83, "Al1": -0.76, "Al2": -0.49, "Al3": -0.84, "Al4": -0.4, "Al5": -0.52}, "mean_basin_volumes_Å3": {"Ti": 12.9, "Nb": 19.3, "Al": 18.3}}, "ground_state": {"method": "r²SCAN", "program": "our DFT code", "energy_above_hull_meV_per_atom": 59, "magnetic_order": "ferromagnetic", "kind_of_order_is_decided_in_this_method": false}, "notes_on_the_results": {"notes": ["The remaining notes are on the crystal's structure and ground state.", "The magnetic order is undecided, since the lowest states are too close to rank with confidence."]}, "run_times": {"this_property": ["Our DFT code, r²SCAN single point with Bader charges (24 atoms, 312 k-points, spin-polarised): 2.4 min on 16 vCPUs (Intel Xeon)."]}}